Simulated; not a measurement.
{"formula": "Ag3NiSb3S8", "space_group": "R-3m", "property": "Mössbauer parameters", "of": {"nucleus": "121Sb"}, "method": {"name": "r²SCAN", "program": "dft", "known_error": "In our tests its isomer shifts missed 16 measured ones by 0.5 mm/s on average, and its quadrupole couplings missed 83 measured ones of various elements, three of them Sb's, by 10% in the median."}, "notes": ["The parameters are for atoms at rest. Velocities are for the γ ray of 37.13 keV. The coupling is eQVzz, for the ground level's tabulated quadrupole moment Q of −543 mb (Stone, IAEA, INDC(NDS)-0833, 2021).", "The hyperfine field rests on the calculated magnetic order, leaves out its orbital and dipolar parts, and isn't given as a value. At Sb in Pd₂MnSb it was 15% too large (Phys. Rev. C 13, OSTI 7362589).", "The isomer shift is against InSb, from the density at the nucleus by a straight line that is fitted to the measured shifts of 16 sites. In our tests that line put InSb itself at +0.47 mm/s, and not at zero. How well it ranks similar crystals hasn't been tested.", "Spin–orbit coupling is left out, which can move the gradients at and beside Sb. In our tests it moved some heavy elements' by next to nothing, and Bi's in Bi₂Se₃ by over half.", "The gradients are those of the magnetic state, whose order, uneven filling of the orbitals or slight distortion can give a site a gradient or an asymmetry that the structure's symmetry forbids.", "The remaining notes are on the crystal's structure and ground state.", "Without a U, r²SCAN can turn an insulating sulfide or selenide with moments into a metal, as r²SCAN did GaV₄S₈ in our tests, though most such metals had no gap in HSE06 either.", "r²SCAN can give a metal moments that are too large, or that the real one lacks, and can choose the wrong order."], "values": {"sites": {"Sb": {"isomer_shift_mm_per_s": -5.79, "quadrupole_coupling_mm_per_s": -2.33, "Vzz_1e21_V_per_m2": 5.3, "asymmetry": 0.51, "contact_hyperfine_field_T": null}}}, "structure": {"cell": {"a": 7.536, "c": 18.949}, "sites": [["Ag", "9d", 0.5, 0, 0.5], ["Ni", "3a", 0, 0, 0], ["Sb", "9e", 0.5, 0, 0], ["S", "6c", 0, 0, 0.2492], ["S", "18h", 0.1544, 0.8456, 0.0767]], "relaxed_in": "r²SCAN", "starting_structure": "a calculated one from the Alexandria database"}, "ground_state": {"method": "r²SCAN", "program": "dft", "energy_above_hull_meV_per_atom": 80, "magnetic_order": "antiferromagnetic"}, "notes_on_the_results": {"notes": ["At Sb the calculation gives a contact hyperfine field of size 0.0 to 10.4 T.", "By Löwdin's projections, Sb's valence shell holds 1.82 s and 2.35 p electrons, of which the p orbital along the axis of Vzz holds 0.76 electrons, and the two across it 0.80 each on average. These counts move charge from anions to cations, so they compare only between sites with like neighbours, and to about 0.03 electron. In our tests an imbalance of under 0.2 electron followed the gradient poorly. In a few test crystals an s electron was worth about −19 mm/s of shift, and a p electron +1."]}, "run_times": {"this_property": ["r²SCAN single point with electric field gradients, 2 runs (30 atoms, spin-polarised): 51 s (90 k-points) and 78 s (168 k-points) on 16 vCPUs (AMD EPYC).", "r²SCAN single point (30 atoms, 216 k-points, spin-polarised): 2.4 min on 16 vCPUs (AMD EPYC).", "Together these used 73 vCPU-minutes."]}}